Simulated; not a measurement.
{"material": "amorphous Ge₂₉As₂₂Te₄₉", "nominal_atomic_percent": {"As": 22.0, "Ge": 29.0, "Te": 49.0}, "how_its_cells_were_made": "A learned potential (a NEP) cooled 6 melts of about 100 atoms (starting temperature 1200 K) at 0.7 K/ps, under 0.3 GPa, and another, PET-MAD, annealed them. VASP, in r²SCAN+rVV10 without spin, then relaxed each glass's atoms and volume at 0 K. The melts were cooled under a load, which was chosen to bring six trial glasses near their measured densities. So fast a quench leaves more disorder than a real glass has, and the composition may really crystallise or unmix.", "cell": "Number 2 of 6. One cell's values scatter about the glass's.", "atoms_in_the_cell": {"As": 22, "Ge": 29, "Te": 49}, "structure": {"method": "A learned potential's quench, last relaxed in r²SCAN+rVV10 by our DFT code.", "cubic_cell_side_angstrom": 14.574, "positions_angstrom": {"As": [[7.45, 5.05, 9.5], [1.73, 6.44, 11.7], [4.57, 3.57, 12.78], [2.51, 2.2, 12.54], [7.17, 1.86, 7.19], [7.9, 13.36, 9.09], [8.05, 14.33, 0.36], [9.32, 5.03, 0.91], [1.34, 1.98, 7.34], [6.47, 2.8, 9.39], [2.17, 3.68, 8.93], [3.39, 9.18, 6.14], [4.53, 4.72, 0.4], [7.83, 11.08, 12.61], [3.18, 9.29, 8.69], [13.77, 10.92, 5.56], [5.56, 12.67, 9.58], [11.67, 12.18, 13.65], [10.7, 10.32, 10.05], [13.62, 0.53, 4.89], [4.21, 1.46, 1.4], [0.71, 7.19, 9.5]], "Ge": [[0.21, 12.83, 2.25], [9.88, 4.89, 8.8], [1.13, 0.33, 9.33], [10.56, 3.42, 11.8], [11.81, 7.8, 0.9], [10.0, 8.54, 6.96], [1.37, 9.86, 4.8], [14.13, 13.22, 6.46], [12.82, 4.36, 11.45], [4.47, 3.45, 8.11], [4.28, 8.38, 0.67], [11.62, 4.21, 0.64], [6.05, 12.91, 0.98], [9.27, 12.23, 14.3], [6.71, 10.12, 7.03], [2.69, 6.31, 3.18], [0.88, 10.31, 13.17], [6.21, 12.85, 11.96], [12.59, 1.46, 9.01], [2.18, 2.28, 2.55], [11.39, 10.01, 12.43], [11.18, 5.65, 4.29], [0.57, 9.24, 0.99], [1.55, 11.07, 9.04], [7.06, 3.94, 5.85], [2.86, 0.38, 14.21], [8.29, 11.98, 7.07], [9.17, 12.07, 10.78], [5.46, 10.14, 9.2]], "Te": [[4.85, 11.27, 5.61], [6.29, 8.56, 11.06], [4.76, 14.02, 2.94], [3.52, 0.97, 10.44], [9.87, 8.37, 13.72], [5.3, 5.61, 6.79], [4.8, 7.7, 3.38], [11.03, 1.96, 13.95], [2.4, 6.31, 0.53], [1.7, 5.85, 7.47], [8.93, 8.45, 9.52], [1.11, 12.31, 11.33], [4.11, 5.49, 11.07], [13.51, 2.98, 7.12], [13.66, 8.8, 12.03], [9.67, 4.3, 6.09], [9.64, 7.04, 2.62], [7.77, 8.24, 5.57], [9.24, 11.18, 2.12], [2.21, 10.93, 2.45], [12.2, 7.46, 5.85], [13.14, 5.68, 13.68], [8.39, 4.88, 11.98], [2.08, 13.06, 7.39], [2.89, 8.76, 12.26], [6.59, 10.5, 1.78], [10.07, 2.09, 9.56], [6.15, 6.66, 14.3], [14.01, 9.85, 7.93], [1.48, 0.06, 3.93], [14.05, 1.98, 11.12], [3.02, 3.96, 4.37], [7.07, 0.64, 12.69], [0.46, 7.51, 3.96], [4.68, 1.29, 6.57], [9.03, 2.98, 2.55], [12.84, 6.06, 9.5], [10.07, 0.41, 4.93], [12.06, 13.58, 3.3], [0.45, 13.98, 14.42], [4.15, 12.59, 13.68], [10.94, 13.79, 11.69], [0.61, 3.18, 0.79], [7.77, 13.56, 5.04], [12.96, 4.11, 2.93], [12.74, 10.22, 1.71], [6.47, 3.51, 3.35], [10.58, 11.06, 6.36], [12.54, 13.45, 8.55]]}}, "density": {"method": "The volume that VASP's r²SCAN+rVV10 gave after the learned potential's quench.", "known_error": "It was about 4% under the measured density in 32 chalcogenide glasses and films.", "g_per_cm3": 5.37}, "thermal_conductivity": {"method": "Calculated by the harmonic theory of Allen and Feldman, in r²SCAN+rVV10 without spin, by our plane-wave PAW DFT code. That relaxed the cell's atoms again at its volume, to 0.003 eV/Å, and found its force constants by perturbation theory, at 300 eV and Γ. They were interpolated to 4×4×4 wavevectors. The long-ranged forces of the Born charges are left out in this cell, where the filled and empty levels at that k-point, which may be a defect's, lie within 0.5 eV, and the levels there are smeared by 0.05 eV. A mode's diffusivity sums its couplings to the others by the heat flux, and we gave that sum's delta function a Gaussian's standard deviation of 0.34 meV, which is four spacings of the lower half of the modes. The modes have Bose–Einstein statistics, and the structure is frozen at every temperature. Anharmonicity, the long free paths of sound waves, any electrons' heat and a film's interfaces are left out.", "known_error": "It usually reads low, and it failed its check on changes. For about 35 chalcogenide glasses and films at room temperature, it gave a median of about 0.75 of the measured value, and 0.6 to 1.15 for eight in ten. Most bulk selenides read about 0.7, as did Ge₂Sb₂Te₅, the best-measured film, while one laboratory's films and two Te-rich glasses mostly read high. It followed the changes among bulk Ge–Ga–Se glasses, but among like tellurides it did worse than assuming none. Other temperatures are unchecked, and many such glasses soften or crystallise below 600 K.", "at_300_k_w_per_m_k": 0.144, "along_x_y_and_z_at_300_k_w_per_m_k": [0.141, 0.133, 0.158], "by_temperature_w_per_m_k": {"100 K": 0.134, "150 K": 0.14, "200 K": 0.142, "250 K": 0.143, "300 K": 0.144, "400 K": 0.145, "500 K": 0.145, "600 K": 0.145}}, "run_times": ["r²SCAN+rVV10 relaxation, perturbation theory and Allen–Feldman sums in our DFT code (100 atoms): 1,141 s on 16 vCPUs (AMD EPYC)."]}